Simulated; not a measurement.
{"formula": "LaY6Sc2", "space_group": "P-62m", "property": "a calculation that gave no result", "of": {"calculation": "magnetocrystalline anisotropy", "settings": {"functional": "r2SCAN", "self-consistent": false}}, "method": {"name": "magnetocrystalline anisotropy, for the crystal as relaxed in r²SCAN", "program": "dft"}, "caution": "The crystal's structure or ground state is in some doubt; see the notes after the results.", "structure": {"cell": {"a": 9.711, "c": 3.529}, "sites": [["La", "1a", 0, 0, 0], ["Y", "3f", 0.3655, 0, 0], ["Y", "3g", 0.6829, 0, 0.5], ["Sc", "2d", "1/3", "2/3", 0.5]], "relaxed_in": "r²SCAN", "starting_structure": "a calculated one from the Alexandria database"}, "ground_state": {"method": "r²SCAN", "program": "dft", "energy_above_hull_meV_per_atom": 82, "magnetic_order": "ferromagnetic"}, "notes_on_the_results": {"notes": ["The anisotropy is not settled, since the spins' response to spin–orbit coupling could not be solved.", "The remaining notes are on the crystal's structure and ground state.", "DFT often gives a metal weak moments that the real one lacks, so this one's may not be real."]}, "run_times": {"this_calculation": ["r²SCAN single point with force-theorem magnetic anisotropy, stopped by an error (9 atoms, 176 k-points, spin-polarised): 62 s on 16 vCPUs (AMD EPYC)."]}}